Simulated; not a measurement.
{"formula": "LaInSnGe", "space_group": "Pmmm", "property": "orbital make-up of the electronic states", "method": {"name": "r²SCAN, with Löwdin's projections of the states", "program": "our DFT code", "known_error": "In our tests on 61 crystals, our DFT code and VASP agreed within 0.05 eV on a centre and 1 point on a share nine times in ten, but another choice of orbitals often changes a share by 10 to 60% of itself, and typically moves a centre by 0.1 eV, or by 0.3 for an early metal's d and 0.7 for a metal's p."}, "notes": ["Our DFT code projects the states on free atoms' orbitals, made orthogonal by Löwdin's method, and our own script averages over energy, so counts and shares are approximate.", "A shell's centre is the mean energy of the middle 80% of its filled states, over all its element's atoms, and its marks are the means around their 10% and 90% points. Its count includes its share of the bonds, so a formally empty shell has one too.", "Energies are from the Fermi level, and states are counted down to −12 eV, or −17 for La 5d, In 5s, In 5p, Sn 5s, Sn 5p, Ge 4s and Ge 4p. A shell may have gaps between its marks, so its centre is a mean and needn't be a level. Weight in a distant band can pull a mark far out, and the centre too.", "Densities of states are of both spins, and are converged to about 5%, except beside narrow peaks and in dips. Those at the Fermi level are averaged over about 0.1 eV, so beside a steep edge they take in its tail.", "The rest of the states lies in shells that aren't named, such as most elements' outer s, or in no orbital, as between the atoms. Most metals' empty p shells aren't projected on, so their neighbours' counts and shares take in part of that weight.", "The d shell of La is wide enough to take in part of the neighbours' states, so its weight in the filled states and at the Fermi level can be too high.", "The f shell of La is empty in the free atom, so its count is mixed in from other states, and its weight in the filled states and at the Fermi level depends much on the projection.", "These states are calculated without spin–orbit coupling, which would split In 5p and Sn 5p."], "structure": {"cell": {"a": 4.496, "b": 4.612, "c": 4.914}, "sites": [["La", "1a", 0, 0, 0], ["In", "1g", 0, 0.5, 0.5], ["Sn", "1d", 0.5, 0, 0.5], ["Ge", "1f", 0.5, 0.5, 0]], "relaxed_in": "r²SCAN", "starting_structure": "a calculated one from the Alexandria database"}, "values": {"filled_shells": {"La 5d": {"electrons_per_atom": 2.4, "centre_eV": -2.75, "lower_mark_eV": -7.4, "upper_mark_eV": -0.6}, "La 4f": {"electrons_per_atom": 0.2, "centre_eV": -1.23, "lower_mark_eV": -4.5, "upper_mark_eV": -0.1}, "In 5s": {"electrons_per_atom": 1.2, "centre_eV": -5.21, "lower_mark_eV": -8.2, "upper_mark_eV": -1.8}, "In 5p": {"electrons_per_atom": 1.7, "centre_eV": -3.18, "lower_mark_eV": -8.6, "upper_mark_eV": -0.6}, "Sn 5s": {"electrons_per_atom": 1.4, "centre_eV": -7.06, "lower_mark_eV": -9.2, "upper_mark_eV": -2.9}, "Sn 5p": {"electrons_per_atom": 2.4, "centre_eV": -2.65, "lower_mark_eV": -6.7, "upper_mark_eV": -0.7}, "Ge 4s": {"electrons_per_atom": 1.5, "centre_eV": -7.93, "lower_mark_eV": -9.5, "upper_mark_eV": -3.6}, "Ge 4p": {"electrons_per_atom": 2.5, "centre_eV": -2.33, "lower_mark_eV": -5.7, "upper_mark_eV": -0.6}}, "states_at_the_fermi_level_per_eV_per_atom": 0.48, "mean_states_per_eV_per_atom_in_ranges_from_the_fermi_level": {"−1.5 to 0 eV": 0.47, "−0.3 to 0 eV": 0.46, "0 to 0.3 eV": 0.5, "0 to 1.5 eV": 0.58}, "shares_at_the_fermi_level_percent": {"Ge 4p": 28, "La 5d": 19, "Sn 5p": 17, "In 5p": 12, "La 4f": 9, "In 5s": 6, "Sn 5s": 4, "Ge 4s": 2, "the rest": 4}, "states_at_the_fermi_level_per_eV_per_atom_of_its_element": {"La 5d": 0.36, "La 4f": 0.17, "In 5s": 0.11, "In 5p": 0.23, "Sn 5s": 0.079, "Sn 5p": 0.32, "Ge 4s": 0.042, "Ge 4p": 0.54}}, "ground_state": {"method": "r²SCAN", "program": "our DFT code", "energy_above_hull_meV_per_atom": 66, "magnetic_order": "none"}, "notes_on_the_results": {"notes": ["Within 1.5 eV of the Fermi level the density of states, per eV and atom and averaged over about 0.1 eV, is highest (0.73) at +1.20 eV. Within 1.5 eV of the Fermi level it is lowest (0.40) at −0.80 eV."]}, "run_times": {"this_property": ["Our DFT code, r²SCAN single point with density of states (4 atoms, 448 k-points, 2,940-point k-mesh for the density of states): 36 s on 4 vCPUs (AMD EPYC)."]}}